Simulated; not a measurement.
{"step": "SiH2F* → SiHF* + H*", "face": "C54-TiSi₂(111)", "about": "Part of a network of reactions for the thermal atomic layer deposition of TiSi2 on itself. The slab was cut from the crystal at rev-vdW-DF2's lattice (a = 4.805, b = 8.267, c = 8.541 Å), and is 6.9 Å thick, with its lowest 42% of atoms held and Si outermost. In rev-vdW-DF2 it had the lowest surface energy of 26 endings of 9 low-index faces that aren't polar, each in its smallest cell, at chemical potentials midway between those of the film's equilibria with its two neighbouring solids. In rev-vdW-DF2's tests of this slab with Cl, CO and an adatom, a finer k-mesh than the energies' moved an energy of adsorption by up to 0.01 eV (1.1%), a wider cell (where the site was the same) by 0.006 eV (0.5%), and more held layers by 0.04 eV (3.5%), where the percentages are of those energies' mean size. The film is taken to be this form of the crystal, though it may grow in another, or be amorphous.", "method": "Plane-wave PAW DFT in our DFT code. rev-vdW-DF2 made the structures and vibrations, from starts that learned potentials proposed, and r²SCAN+rVV10, optB88-vdW and RPBE are single points on those structures. optB88-vdW is close kin to rev-vdW-DF2, so their agreement shows little, and RPBE has no dispersion, so it binds large fragments too weakly. A star marks what is adsorbed. Each fragment is alone in its cell on a clean face, where a film that grows is crowded and rough. Energies are electronic, with no zero-point energy unless they say so. The slab is Ti24Si48, with its lowest 30 atoms held, in a cell of 1.36 nm² by 22.5 Å, with a dipole correction. Its k-mesh is 2×2 shifted for structures and 3×3 for energies, which are extrapolated from a Gaussian smearing of 0.2 eV. Each energy had a search for lower electronic states. rev-vdW-DF2's also tested for a magnet, and the other methods have spin only where it found one. Wavenumbers are with the slab held still, so by the reduced mass the stretch of a bond to one of its atoms is too low, by up to about half where that atom is much the lighter. Reactants and products are each at their lowest found, and apart, from runs that aren't among those timed here. Atoms count as bonded within 1.22 times the sum of their covalent radii plus 0.1 Å, and hollows of different stacking aren't told apart.", "search": "The learned potential PET-MAD began 18 scans and 40 guesses with the bonds half made, and refined the lowest, which it also tried at 24 other places. Another learned potential climbed from 32 copies of the lowest tops. DFT tried 3 of the lowest paths, and a lower one may exist. Moves between sites and conformers are taken to be faster than the step. One calculator jumped between all these structures, which is the likely cause of any warning on its trajectory's energy.", "known_errors": ["Against 15 barriers of small molecules on Ru, Rh, Ir and NiAl, derived from measurements (three are those of functionals that match molecular beams, one of them RPBE), the mean absolute error was 0.41 eV (46% of the mean size) in rev-vdW-DF2, 0.50 (55%) in r²SCAN+rVV10, 0.35 (39%) in optB88-vdW and 0.16 (18%) in RPBE. On average rev-vdW-DF2 put the 7 from the gas 0.56 eV (77%) too low, the 5 splittings on the surface 0.29 eV (31%) too low and the 3 recombinations 0.28 eV (22%) too high. In rev-vdW-DF2, 29 differences between them of over 0.2 eV (0.87 on average) were 58% off, and 86% had the right sign. So rev-vdW-DF2 missed our pass mark (0.2 eV and 25%, with differences under 50% off and 85% right in sign). RPBE met it. Trends between faces are barely tested. No measured case had a halogen, a precursor or a large ligand, or was on Mo or a silicide.", "A random 162 steps were searched again on PET-MAD alone, about three times as hard and from another seed. In rev-vdW-DF2 its top was over 0.1 eV lower (about 14% of a typical barrier) in 24, and that much higher in 11. Only 10 of the lower ones were converged saddles that lead to the products, and those were at most 0.5 eV lower.", "As a test of the program alone, VASP made r²SCAN+rVV10 single points on the same structures for 1099 steps of smaller fragments without spin. Its barriers differed from our DFT code's by a mean 0.004 eV (0.6% of their mean size), and by at most 0.03."], "outcome": "The top is a saddle that was converged on DFT's forces, with a negative curvature along its mode. DFT relaxations from its two sides gave the structures before and after it. Those could stop at 0.05 eV/Å, so either may be a shelf and no true minimum.", "top_above_the_reactants_eV": {"rev-vdW-DF2": 0.2, "r²SCAN+rVV10": 0.2, "optB88-vdW": 0.28, "RPBE": 0.19, "range": "0.09 eV, 41% of their mean size (0.08 eV without RPBE)"}, "reaction_energy_eV": {"rev-vdW-DF2": -0.3, "r²SCAN+rVV10": -0.32, "optB88-vdW": -0.26, "RPBE": -0.32, "range": "0.06 eV, 20% of their mean size (0.06 eV without RPBE)", "signs": "agree"}, "rates": {"about": "By transition-state theory, at kT/h over the highest in free energy of the top and the two sides, with no tunnelling, diffusion or count of equivalent paths. Where two fragments meet, a constant is per site, and is to be multiplied by both coverages. The adsorbate's atoms vibrate harmonically on a rigid slab, with imaginary modes and those under 50 cm⁻¹ raised to that, which understates the entropy of what is loosely bound.", "°C": [200, 300, 400], "forward": {"rev-vdW-DF2_zero_point_change_to_the_top_eV": -0.08, "rev-vdW-DF2_prefactor_over_the_top_at_300_°C_per_s": "6.1e+12", "log10_rate_constant_per_s": {"rev-vdW-DF2": [11.4, 11.7, 11.9], "r²SCAN+rVV10": [11.4, 11.7, 11.9], "optB88-vdW": [10.6, 11.1, 11.4], "RPBE": [11.5, 11.8, 12.0], "range": [0.9, 0.7, 0.6], "range_without_RPBE": [0.8, 0.6, 0.5]}}, "backward": {"rev-vdW-DF2_zero_point_change_to_the_top_eV": -0.04, "rev-vdW-DF2_prefactor_over_the_top_at_300_°C_per_s": "4.6e+12", "log10_rate_constant_per_s": {"rev-vdW-DF2": [7.7, 8.6, 9.2], "r²SCAN+rVV10": [7.5, 8.5, 9.1], "optB88-vdW": [7.4, 8.3, 9.0], "RPBE": [7.6, 8.5, 9.2], "range": [0.3, 0.3, 0.2], "range_without_RPBE": [0.3, 0.3, 0.2]}}}, "in_rev-vdW-DF2": {"apart": {"SiH2F*": "Si to 1 Si and 1 Ti; H to 1 Ti", "SiHF*": "Si to 2 Si and 1 Ti", "H*": "H to 1 Si and 1 Ti"}, "along_the_path": {"before": {"eV_against_the_top_on_the_structures_mesh": -0.21, "parting_Si2–H3_Å": 1.56, "bonded": "Si to 1 Si and 1 Ti; H to 1 Ti"}, "top": {"eV_against_the_top_on_the_structures_mesh": 0.0, "parting_Si2–H3_Å": 1.86, "bonded": "Si to 2 Si and 1 Ti; H to 1 Ti"}, "after": {"eV_against_the_top_on_the_structures_mesh": -0.18, "parting_Si2–H3_Å": 2.63, "bonded": "Si to 2 Si and 1 Ti; H to 1 Si and 1 Ti"}}, "at_the_top": {"bonds_to_the_slab_Å": {"Si2–Si(s)": [2.41, 2.81], "Si2–Ti(s)": [2.53], "H3–Ti(s)": [1.83]}, "own_bonds_Å": {"F1–Si2": 1.63, "Si2–H3": 1.86, "Si2–H4": 1.5}, "bader_charge_e": -0.4, "bader_charges_e": {"F1": -0.86, "Si2": 1.49, "H3": -0.41, "H4": -0.62}, "work_function_eV": {"clean": 4.68, "with_it": 4.8}, "d_band_centre_of_the_bonded_atoms_when_clean_eV": 1.13, "largest_move_of_a_slab_atom_Å": 0.09, "wavenumbers_cm-1": "443i 71 99 175 232 323 476 715 789 825 1435 2096", "structure_Å": "F1 0.00 0.00 2.47; Si2 0.46 0.97 1.24; H3 -1.35 0.86 0.79; H4 1.52 1.78 1.91; Ti(s) -0.82 1.28 -0.91; Si(s) 1.13 -0.32 -0.68; Si(s) 0.36 3.49 0.02"}}, "run_times": ["a search for a fragment's poses with the learned potential PET-MAD (76 atoms): 120 s on 16 vCPUs (AMD EPYC).", "a search for a step's saddles with the learned potential PET-MAD (76 atoms): 594 s on 16 vCPUs (AMD EPYC).", "rev-vdW-DF2 search for a saddle and its ends in our DFT code, with the learned potential PET-MAD choosing the steps, 2 runs (76 atoms): 122 to 550 s each on 16 vCPUs (AMD EPYC).", "rev-vdW-DF2 relaxation of a slab in our DFT code (72 atoms): 25 s on 16 vCPUs (AMD EPYC).", "rev-vdW-DF2 single point on a slab in our DFT code, with a search for lower electronic states, 3 runs (72 to 76 atoms): 15 to 196 s each on 16 vCPUs (AMD EPYC).", "r²SCAN+rVV10 single point on a slab in our DFT code, with a search for lower electronic states, 2 runs (72 to 76 atoms): 68 to 133 s each on 16 vCPUs (AMD EPYC).", "optB88-vdW single point on a slab in our DFT code, with a search for lower electronic states, 2 runs (72 to 76 atoms): 23 to 50 s each on 16 vCPUs (AMD EPYC).", "RPBE single point on a slab in our DFT code, with a search for lower electronic states, 2 runs (72 to 76 atoms): 28 to 31 s each on 16 vCPUs (AMD EPYC).", "searches for saddles and their ends with a learned potential, and not DFT (76 atoms): 19 s on one shared H100.", "rev-vdW-DF2 force constants of an adsorbate by finite differences in our DFT code (76 atoms): 317 s on 16 vCPUs (AMD EPYC)."]}